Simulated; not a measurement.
{"formula": "NaHg2UCl6", "space_group": "Fm-3m", "property": "effective masses", "method": {"name": "r²SCAN+U without spin–orbit coupling or phonons, as the bare bands' conductivity masses, averaged over each edge's carriers at 300 K", "program": "The DFT code and BoltzTraP2 26.3.1", "known_error": "We have no test on magnets or on bands as narrow as its electrons', whose masses depend strongly on the functional and the U, and whose real carriers often hop as small polarons."}, "notes": ["The distance to the next band is the least at one k-point, among the states within 0.1 eV of the edge.", "A density-of-states mass is that of one band with both spins which would hold as many carriers.", "The moments are held in their order, which a real crystal may have lost at 300 K. Another order, even of nearly the same energy, can halve or double a heavy mass.", "These masses can depend strongly on the U, and with the same U two codes differed by a quarter in one of our tests. Real carriers in such a crystal may hop as small polarons, which are left out.", "In reality an actinide's 5f bands are much changed by spin–orbit coupling and by correlation, which are left out, so the figures for any edge that is made of them are only a rough guide.", "The remaining notes are on the crystal's structure and ground state.", "The ground state's moments on uranium are the spins alone, without the orbital moments that spin–orbit coupling brings. The real moments on uranium, and their order, may be quite different, or they may vanish.", "In our tests on UO₂, CeO₂ and CeF₃, the gap in r²SCAN+U was about 1 to 3 eV too narrow (against the measured gaps in Chen and Kaltsoyannis, J. Phys. Chem. C 126, 11426, 2022; Lukens et al., Chemical Science, 2023; and Itoh et al., Journal of Luminescence, 2009).", "r²SCAN+U can choose the wrong magnetic order, or give one to a crystal that really has none."], "caution": "Some of these results are doubtful; see the notes after them.", "values": {"electron_mass_mₑ": 7.1, "electron_density_of_states_mass_mₑ": 7.2, "effective_density_of_conduction_states_at_300_K_per_cm3": 4.8e+20, "conduction_bottom_at": "L", "distance_to_the_next_conduction_band_of_its_spin_eV": 0.0, "distance_to_the_conduction_bottom_of_the_other_spin_eV": 0.58, "hole_mass_mₑ": 2.5, "hole_density_of_states_mass_mₑ": 7.2, "effective_density_of_valence_states_at_300_K_per_cm3": 4.9e+20, "valence_top_at": "X", "distance_to_the_next_valence_band_of_its_spin_eV": 0.0, "distance_to_the_valence_top_of_the_other_spin_eV": 0.01}, "structure": {"cell": {"a": 10.811}, "sites": [["Na", "4a", 0, 0, 0], ["Hg", "8c", 0.25, 0.25, 0.25], ["U", "4b", 0.5, 0.5, 0.5], ["Cl", "24e", 0.2654, 0, 0]], "relaxed_in": "r²SCAN+U (U = 1 eV on uranium)", "starting_structure": "a calculated one from the Alexandria database"}, "ground_state": {"method": "r²SCAN+U", "program": "dft", "energy_above_hull_meV_per_atom": 152, "magnetic_order": "ferromagnetic", "kind_of_order_is_decided_in_this_method": false}, "notes_on_the_results": {"notes": ["The gap of these bands, 0.67 eV, is well under HSE06's, 1.29, so their edges may be other states than the real ones, or have other shapes.", "The remaining notes are on the crystal's structure and ground state.", "The magnetic order is undecided, since the lowest states are too close to rank with confidence. The spins lie 7.6 Å or more apart and hardly couple, so they would be paramagnetic at all but the lowest temperatures.", "The gap depends on the order: in r²SCAN+U and on the same k-points, another state, with opposed spins and no net moment, has a gap that is 0.05 eV wider."]}, "run_times": {"this_property": ["r²SCAN+U single point with band energies (10 atoms, 128 k-points, bands at 16 k-points, spin-polarised): 44 s on 4 vCPUs (Intel Xeon).", "r²SCAN+U single point with band energies, 4 runs (10 atoms, 128 k-points, spin-polarised): from 34 s (bands at 89 k-points) to 1.7 min (bands at 147 k-points) on 16 vCPUs (Intel Xeon), summing to 3.9 min.", "BoltzTraP2, band interpolation and Boltzmann transport (10 atoms, 9 bands, 216 irreducible k-points): 7 s on 4 vCPUs (Intel Xeon).", "Together these used 66 vCPU-minutes."]}}